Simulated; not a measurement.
{"formula": "Na2AgMnCl5", "space_group": "Cmc2_1", "property": "band gap", "method": {"name": "HSE06, without phonons or spin–orbit coupling", "program": "dft"}, "notes": ["Whether the gap is direct is judged in the zone of the magnetic cell, which is twice as large as the crystal's primitive cell and folds its bands.", "Excitations within a partly filled d shell can absorb light far below this gap.", "The remaining notes are on the crystal's structure and ground state.", "r²SCAN+U can choose the wrong magnetic order, or give one to a crystal that really has none."], "structure": {"cell": {"a": 3.831, "b": 16.116, "c": 13.787}, "sites": [["Na", "4a", 0, 0.0678, 0], ["Na", "4a", 0, 0.1427, 0.3907], ["Ag", "4a", 0, 0.4466, 0.2228], ["Mn", "4a", 0, 0.2456, 0.6244], ["Cl", "4a", 0, 0.0922, 0.5979], ["Cl", "4a", 0, 0.2472, 0.9895], ["Cl", "4a", 0, 0.269, 0.2481], ["Cl", "4a", 0, 0.3958, 0.6347], ["Cl", "4a", 0, 0.4867, 0.8865]], "relaxed_in": "r²SCAN+U (U = 1.7 eV on Mn)", "starting_structure": "a calculated one from the Alexandria database"}, "values": {"band_gap_eV": 4.29, "gap_type": "indirect", "least_direct_gap_eV": 4.49, "sizes_of_the_largest_moments_within_atomic_spheres_μB": {"Mn": 4.44}}, "ground_state": {"method": "r²SCAN+U", "program": "dft", "energy_above_hull_meV_per_atom": 37, "band_gap_eV": 3.46, "magnetic_order": "antiferromagnetic"}, "notes_on_the_results": {"on_the_method": {"known_error": "We have no test on such salts of divalent manganese, and in our tests on ten ionic halides without moments, to which it gave 4 to 6 eV, HSE06 was 1.1 to 2.6 eV narrower than the measured band gap."}}, "run_times": {"this_property": ["HSE06 single point with band energies (36 atoms, 8 k-points, bands at 4 k-points, spin-polarised): 2.0 min on 32 vCPUs (Intel Xeon)."]}}